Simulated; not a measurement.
{"series": "The residual resistivity of amorphous Ru–Si–O with about 40 at.% O", "what_changes": "the share of Si, in place of Ru", "about": "These values are gathered from the members' own records, and the series may have further members that aren't given here. A pair of members is compared in the methods that have both. The methods disagree on it if two put it in opposite orders, each by more than any stated margin, and it's otherwise too close to tell if one is within that margin. Signs are counted likewise. A percentage is null where the mean size is within the margin. Agreement between methods doesn't show that they're right.", "quantities": [{"quantity": "the residual resistivity, in µΩ·cm", "methods_and_checks": ["The Kubo–Greenwood formula on plane-wave DFT in VASP, with our own extrapolation from an added scattering rate η to none, in three glasses of about 140 atoms that a learned potential quenched, with their atoms at rest after relaxations by a learned potential and then PBEsol. The cells' scatter leaves a value unsure by several per cent or more, in all the methods alike, so close members' order is unsure. We haven't tested the size of the glass's cell, or the speed of its quench. This method missed its lab check on glasses. r²SCAN (or PBEsol, for one with moments) was off by a factor of 1.5 on average, where our limit for passing is 1.35, against the measured resistivities of 14 amorphous alloys of transition metals with Si, Al or N. It was too low for 12 of them, and sevenfold too low for the richest in Si. It also put two of Ti with Si in the wrong order, among three pairs that differ only in composition. All were of two elements, only one had N, and none had Cu, Ru, Rh, Ir, B, C, O or two transition metals."], "members": [{"member": "12.1 at.% Si", "note": "Above about 300 µΩ·cm, localisation and the functionals' too small gaps matter, so the true value may be far higher. Its elements have begun to part, on the scale of the whole cell, so the value may depend on the cell's size. A relaxation stopped early, with forces of up to 0.09 eV/Å and pressures of up to 0.0 GPa.", "r²SCAN": 343.0, "PBEsol": 321.0, "LDA": 319.0}, {"member": "24.3 at.% Si", "note": "Above about 300 µΩ·cm, localisation and the functionals' too small gaps matter, so the true value may be far higher. In our lab check, glasses with 65% of Si or more came out too low, by up to sevenfold. Its elements have begun to part, on the scale of the whole cell, so the value may depend on the cell's size.", "r²SCAN": 502.0, "PBEsol": 472.0, "LDA": 467.0}], "agreement": {"margin": 10.0, "all methods": {"on_each_member's_sign": {"agree": 2, "disagree": 0}, "on_each_pair's_order": {"agree": 1, "disagree": 0}}, "PBEsol against r²SCAN": {"on_each_member's_sign": {"agree": 2, "disagree": 0}, "on_each_pair's_order": {"agree": 1, "disagree": 0}, "mean_difference": -26.0, "mean_absolute_difference_as_percent_of_the_mean_size": 6.2, "mean_absolute_difference_in_changes_between_members_as_percent_of_their_mean_size": 5.0}, "LDA against r²SCAN": {"on_each_member's_sign": {"agree": 2, "disagree": 0}, "on_each_pair's_order": {"agree": 1, "disagree": 0}, "mean_difference": -29.5, "mean_absolute_difference_as_percent_of_the_mean_size": 7.0, "mean_absolute_difference_in_changes_between_members_as_percent_of_their_mean_size": 6.9}}}]}